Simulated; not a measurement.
{"formula": "Zr5Si2.25Pt0.75", "space_group": "P6_3/mcm", "property": "random alloy", "of": {"alloy": "Zr5(Si1-xPtx)3", "x": 0.25}, "method": {"name": "r²SCAN on a special quasirandom cell of 64 atoms, at 0 K and without the entropy of mixing", "program": "The DFT code, and icet 4.0 for the arrangement", "known_error": "We have no test on such alloys, and in our tests on eight alloys of two metals, the mixing energy missed the measured or fitted one by 17 meV per atom on average, and by 48 in Cu–Au."}, "structure": {"cell": {"a": 8.039, "c": 5.576}, "sites": [["Zr", "4d", "1/3", "2/3", 0], ["Zr", "6g", 0.2497, 0, 0.25], [{"Si": 0.75, "Pt": 0.25}, "6g", 0.6113, 0, 0.25]], "relaxed_in": "r²SCAN", "starting_structure": "one between the relaxed Zr5Si3 and Zr5Pt3, both begun in the structure of Zr5Si3, which is a measured one from the Crystallography Open Database"}, "values": {"mixing_energy_meV_per_atom": 35.5, "interaction_parameter_eV_per_shared_site": 0.505, "formation_energy_eV_per_atom": -0.841, "density_g_per_cm3": 7.09, "volume_Å3_per_atom": 19.5, "volume_above_vegards_law_percent": 0.3}, "ground_state": {"method": "r²SCAN", "program": "dft", "energy_above_hull_meV_per_atom": 73}, "notes_on_the_results": {"notes": ["Among measured and predicted phases the hull is of Zr2Si (I4/mcm), ZrPt (Cmcm) and Zr3Si2 (P4/mbm), and lies 37 meV per atom below the end members in this structure, from which the mixing energy is taken.", "The mixing energy takes the end members on the cell's own k-points, and would be 36.0 meV per atom with them on their usual meshes. In our tests on small cells of metals, the k-points left errors of up to 4 meV per atom in the mixing energy.", "Neither end member was found to have moments, and the cell was calculated without spin. Another cell, which was started with parallel spins on Pt, gave a mixing energy of 35.5 meV per atom, at x = 0.25.", "The structure is the supercell's average, in Zr5Si3's symmetry, and the atoms lie up to 0.22 Å from its sites. A learned potential took the relaxation's first steps, and DFT finished it.", "The formation energy is relative to ω-Zr (lower in r²SCAN than its usual form), diamond Si and fcc Pt."]}, "run_times": {"this_property": ["r²SCAN single point, 9 runs (16 atoms): from 9 s (175 k-points, light settings) to 72 s (175 k-points, spin-polarised, light settings) on 4 vCPUs, summing to 3.3 min.", "r²SCAN single point, 4 runs: from 18 s (16 atoms, 441 k-points) to 32 s (32 atoms, 100 k-points, spin-polarised, light settings) on 16 vCPUs, summing to 1.7 min.", "r²SCAN relaxation (16 atoms, 175 k-points, 4 steps): 18 s on 4 vCPUs (Intel Xeon 6975P-C).", "r²SCAN single point with band energies (16 atoms, 175 k-points, bands at 96 k-points): 31 s on 4 vCPUs (AMD EPYC).", "The learned potential PET-MAD, first guess at the structure, which DFT may not use (16 atoms): 12 s on 4 vCPUs (AMD EPYC).", "r²SCAN single point, 13 runs (16 atoms): from 13 s (200 k-points, light settings) to 68 s (300 k-points) on 4 vCPUs (AMD EPYC), summing to 6.5 min.", "r²SCAN single point, 9 runs: from 14 s (16 atoms, 175 k-points, spin-polarised, light settings) to 2.9 min (64 atoms, 75 k-points) on 16 vCPUs (AMD EPYC), summing to 8.6 min.", "r²SCAN relaxation, 5 runs: from 16 s (16 atoms, 175 k-points, 6 steps) to 8.5 min (64 atoms, 40 k-points, spin-polarised, 5 steps) on 16 vCPUs (AMD EPYC), summing to 21 min.", "r²SCAN single point with band energies (16 atoms, 200 k-points, bands at 78 k-points): 16 s on 16 vCPUs (AMD EPYC).", "The learned potential PET-OMat, relaxations of the shaken end members, with the choice of their supercell (64 atoms): 24 s on 4 vCPUs (AMD EPYC).", "icet and the learned potential PET-OMat, search for a special quasirandom structure, and its relaxation to start DFT from (64 atoms): 30 s on 4 vCPUs (AMD EPYC).", "Together these used 9.2 vCPU-hours.", "Its runs, timed or not, include those on its pure end members."]}}